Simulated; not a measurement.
{"formula": "SrIr2Al9", "space_group": "P6/mmm", "property": "optical response and colour of a metal", "method": {"name": "r²SCAN", "program": "dft", "known_error": "In our tests on 21 metals, its reflectance near 633 nm missed the measured one by 4 percentage points in the median, but by 19 to 28 in copper, TiN and AuAl₂, and in an earlier test by 38 in VN."}, "notes": ["The spectrum is that of independent particles, without local fields or spin–orbit coupling. The free electrons' damping isn't calculated, but taken as 0.1 eV. The transitions between bands are smeared by 0.1 eV, and their lifetimes, which would smooth peaks and dips, are left out.", "A reflectance is a flat surface's at normal incidence, and the colour is that of its mirror reflection in daylight. They and ε are means over polarisations. The film is free-standing and has that mean ε, and the sunlight is AM1.5G. The sphere is far smaller than the wavelength, and a value for a range is a mean over photon energy.", "The lowest plasmon is taken as the first energy at which ε₁ rises through zero with an ε₂ under 2, or under 5 if that zero is sharp. The strongest peak of energy loss can lie far higher. Over 8 eV ε₁ often grazes zero, so the plasmon can be many eV wide, and another zero could have counted. Its energy hasn't been tested against measurement."], "structure": {"cell": {"a": 8.126, "c": 4.003}, "sites": [["Sr", "1a", 0, 0, 0], ["Ir", "2c", "1/3", "2/3", 0], ["Al", "3f", 0.5, 0, 0], ["Al", "6m", 0.2117, 0.4234, 0.5]], "relaxed_in": "r²SCAN", "starting_structure": "a calculated one from the Open Quantum Materials Database"}, "values": {"unscreened_plasma_energy_of_free_electrons_eV": 3.36, "least_unscreened_plasma_energy_over_polarisations_eV": 3.0, "polarisation_of_plasmon_and_onset": "along c", "lowest_plasmon_eV": 15.91, "interband_onset_eV": null, "reflectance_percent": {"450 nm": 60, "550 nm": 59, "633 nm": 53, "650 nm": 52}, "permittivity_at_633_nm": {"ε1": 20, "ε2": 28}, "interband_ε2": {"0.5 eV": 8.5, "0.75 eV": 5.2, "1 eV": 12, "1.25 eV": 18, "1.5 eV": 16, "2 eV": 30, "3 eV": 21, "5 eV": 6.6}, "colour_CIELAB": {"L*": 81, "a*": -4, "b*": -2, "C*": 5}, "sunlight_absorbed_by_an_opaque_piece_percent": 47, "daylight_through_a_10_nm_film_percent": 12, "width_of_hyperbolic_range_eV": 0.15, "absorption_of_a_small_sphere_in_water_um2_per_um3": {"400 to 700 nm": 8.6, "700 to 1350 nm": 3.5}, "mean_interband_ε2_from_800_to_2500_nm": 12}, "ground_state": {"method": "r²SCAN", "program": "dft", "energy_above_hull_meV_per_atom": 0, "magnetic_order": "none"}, "notes_on_the_results": {"notes": ["The free electrons' plasma energy is 3.36 eV (3.0 across c and 4.0 along c). The plasmon is given for light polarised along c, where the crystal conducts best. That polarisation's ε₁ first rises through zero at 0.89 eV, but with an ε₂ of 8.1 that is too damped to count as a plasmon. The lowest zero that is sharp, or has little loss, is the plasmon at 15.91 eV.", "Up to 8 eV, the mean ε₂ of the transitions between bands has a local peak of 37 at 2.3 eV. For light polarised along c, the ε₂ of the transitions between bands is already over 1 at 0.3 eV, the lowest energy that is looked at, so no onset is given. A clear window, in which it stays under 1 just above the plasmon, is looked for only where the plasmon lies under 5 eV.", "At 633 nm, by axis, ε is 23 + 36i across c and 15 + 14i along c. Depending on the polarisation, it reflects 58% across c and 43% along c, a contrast of 15 points.", "Between 0.5 and 5 eV, a small sphere of it in water absorbs with its most prominent peak at 0.84 eV, where its cross-section for each volume is 4.5 μm² per μm³ and ε is −3.5 + 7.8i for the polarisation that absorbs most. By 5 eV that cross-section has risen further, to 83. The sphere's plasmon needs ε₁ near −3.5 and a small ε₂.", "From 0.63 eV to 0.78 eV the crystal is hyperbolic: ε₁ is negative for one polarisation and positive for another, and in both larger in size than ε₂. The loss matters least at 0.68 eV, where ε is 12 + 7.0i across c and −19 + 12i along c. Its lower end is set by the positive ε₁, and just beyond it ε is 7.0 + 7.3i across c. Its upper end is set by the negative ε₁, and just beyond it ε is −7.7 + 8.1i along c."]}, "run_times": {"this_property": ["r²SCAN single point with independent-particle optics (12 atoms, 297 k-points, 82 empty bands, k·p interpolation between the k-points): 7.8 min on 4 vCPUs (AMD EPYC)."]}}